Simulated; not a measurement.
{"formula": "FeO", "space_group": "C2/m", "property": "Raman spectrum", "method": {"name": "harmonic modes at Γ, from force constants by displacements in r²SCAN+U", "program": "The DFT code, with our own scripts for the modes and their symmetries", "known_error": "In our tests on 11 magnets with a gap, ten of them with a U, half of 62 measured Raman lines were met within 1.2%, and nine in ten within 3.8%."}, "notes": ["Scattering by magnons is left out.", "Wavevectors q are in the reciprocal axes of the conventional cell.", "The remaining notes are on the crystal's structure and ground state.", "The crystal's structure is within 0.1 Å of space group Immm.", "A real form can lie above another if it is made at high pressure or temperature. DFT can also misrank two forms, as r²SCAN puts rutile above anatase, and hcp Co above bcc.", "In our tests on oxides, the gap in r²SCAN with a U missed measured ones by 0.5 eV on average, and was about as often too wide as too narrow.", "r²SCAN+U can choose the wrong magnetic order, or give one to a crystal that really has none.", "With a U, an order of the d orbitals can distort a crystal far more than it really does."], "caution": "The crystal's structure or ground state is in some doubt; see the notes after the results.", "values": {"lines_allowed_by_symmetry": 0, "strongest_line_cm-1": null, "strongest_line_percent_of_area": null, "strongest_line_efficiency_1e-9_per_cm_per_sr": 0, "total_efficiency_1e-9_per_cm_per_sr": 0, "lines": [], "optical_modes_by_where_symmetry_allows_them": {"infrared": "Au + 2Bu"}}, "structure": {"cell": {"a": 5.33, "b": 3.096, "c": 2.956, "beta": 123.14}, "sites": [["Fe", "2a", 0, 0, 0], ["O", "2d", 0, 0.5, 0.5]], "relaxed_in": "r²SCAN+U (U = 2.5 eV on Fe)", "starting_structure": "a measured one from the Crystallography Open Database"}, "measured": ["The measured highest zone-centre phonon that isn't an LO mode is 320 cm⁻¹, at room temperature, by inelastic neutron scattering (quoted by Schrettle et al., arXiv:1203.1201, 2012).", "A measured frequency includes anharmonicity, which a harmonic one leaves out, and a mode that the measurement doesn't see can lie higher."], "ground_state": {"method": "r²SCAN+U", "program": "dft", "energy_above_hull_meV_per_atom": 31, "magnetic_order": "antiferromagnetic", "kind_of_order_is_decided_in_this_method": false}, "notes_on_the_results": {"notes": ["There is no first-order Raman line. Weaker scattering by pairs of phonons isn't calculated.", "Its harmonic spectrum, by frozen waves, has a mode of 764i cm⁻¹ at q = (1, 0, 1/2), so the crystal may distort at 0 K, and all of this is for the undistorted structure. With a Hubbard U, so large an imaginary mode, beside unusually noisy force constants, probably means that the electrons' calculated state is itself unstable, or nearly so, to an order of charges or orbitals that its cell or symmetry leaves out. It then doesn't show that the real crystal distorts. The numbers here are for that same state, and may be far off.", "The remaining notes are on the crystal's structure and ground state.", "The crystal's relaxation began in space group R-3m with 2 atoms in the primitive cell, and didn't keep that symmetry.", "Another structure of this formula, one from the Materials Project in space group C2/c, lies 14 meV per atom below the crystal.", "The lowest calculated mixture of competing phases rests on the fitted energy of Fe, with which that metal's compounds are usually off by 0.1 eV for each of its atoms, and seldom by over 0.3. Alloys and other metal-rich compounds of Fe are left out in r²SCAN+U, and one of them might lower the mixture.", "The magnetic order is undecided, since a last start reached a state below the one that is given, and no other orders were tried there.", "The magnetic order is in doubt, since the runs that ranked the orders may have filled the orbitals differently.", "Relaxed from bonds that are long and short in turn from ion to ion, which the starting structure's symmetry forbids, the crystal reaches a state with opposed spins that lies 23 meV per Fe below the state that is given, with a gap of about 1.6 eV. That shifts atoms by up to 0.15 Å, and the gain includes any tilts or other moves that come with it. So it would distort, and the values are the undistorted crystal's."]}, "run_times": {"this_property": ["r²SCAN+U finite-difference Γ-point phonons with their ground state (4 atoms, 375 k-points, spin-polarised): 81 s on 16 vCPUs (AMD EPYC)."]}}